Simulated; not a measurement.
{"formula": "Sc3Zr3RhTe2", "space_group": "P-62m", "property": "optical response and colour of a metal", "method": {"name": "r²SCAN", "program": "dft", "known_error": "In our tests on 21 metals, its reflectance near 633 nm missed the measured one by 4 percentage points in the median, but by 19 to 28 in copper, TiN and AuAl₂, and in an earlier test by 38 in VN."}, "notes": ["The spectrum is that of independent particles, without local fields or spin–orbit coupling. The free electrons' damping isn't calculated, but taken as 0.1 eV. The transitions between bands are smeared by 0.1 eV, and their lifetimes, which would smooth peaks and dips, are left out.", "A reflectance is a flat surface's at normal incidence, and the colour is that of its mirror reflection in daylight. They and ε are means over polarisations. The film is free-standing and has that mean ε, and the sunlight is AM1.5G. The sphere is far smaller than the wavelength, and a value for a range is a mean over photon energy. The dip is the lowest clear local minimum from 390 to 750 nm, and its place is only rough.", "The lowest plasmon is taken as the first energy at which ε₁ rises through zero with an ε₂ under 2, or under 5 if that zero is sharp. The strongest peak of energy loss can lie far higher. Over 8 eV ε₁ often grazes zero, so the plasmon can be many eV wide, and another zero could have counted. Its energy hasn't been tested against measurement."], "caution": "Some of these results are doubtful; see the notes after them.", "values": {"unscreened_plasma_energy_of_free_electrons_eV": 2.75, "least_unscreened_plasma_energy_over_polarisations_eV": 1.24, "polarisation_of_plasmon_and_onset": "along c", "lowest_plasmon_eV": 15.81, "interband_onset_eV": null, "reflectance_percent": {"450 nm": 48, "550 nm": 54, "633 nm": 56, "650 nm": 57}, "permittivity_at_633_nm": {"ε1": -1.4, "ε2": 21}, "dip_in_reflectance": {"wavelength_nm": 400, "reflectance_percent": 43}, "interband_ε2": {"0.5 eV": 36, "0.75 eV": 40, "1 eV": 37, "1.25 eV": 34, "1.5 eV": 31, "2 eV": 20, "3 eV": 12, "5 eV": 6.8}, "plasmonic_quality_−ε1/ε2_at_633_nm": 0.07, "colour_CIELAB": {"L*": 78, "a*": -2, "b*": 6, "C*": 6}, "sunlight_absorbed_by_an_opaque_piece_percent": 43, "daylight_through_a_10_nm_film_percent": 24, "width_of_hyperbolic_range_eV": 0.0, "absorption_of_a_small_sphere_in_water_um2_per_um3": {"400 to 700 nm": 16, "700 to 1350 nm": 4.3}, "mean_interband_ε2_from_800_to_2500_nm": 36}, "structure": {"cell": {"a": 7.8, "c": 3.661}, "sites": [["Sc", "3f", 0.243, 0, 0], ["Zr", "3g", 0.5954, 0, 0.5], ["Rh", "1b", 0, 0, 0.5], ["Te", "2c", "1/3", "2/3", 0]], "relaxed_in": "r²SCAN", "starting_structure": "a calculated one from the Open Quantum Materials Database"}, "ground_state": {"method": "r²SCAN", "program": "dft", "energy_above_hull_meV_per_atom": 68, "magnetic_order": "ferromagnetic", "kind_of_order_is_decided_in_this_method": false}, "notes_on_the_results": {"notes": ["The free electrons' plasma energy is 2.75 eV (1.2 across c and 4.4 along c). The plasmon is given for light polarised along c, where the crystal conducts best. That polarisation's ε₁ first rises through zero at 0.76 eV, but with an ε₂ of 40 that is too damped to count as a plasmon. The lowest zero that is sharp, or has little loss, is the plasmon at 15.81 eV.", "Up to 8 eV, the mean ε₂ of the transitions between bands has a local peak of 43 at 0.8 eV. For light polarised along c, the ε₂ of the transitions between bands is already over 1 at 0.3 eV, the lowest energy that is looked at, so no onset is given. A clear window, in which it stays under 1 just above the plasmon, is looked for only where the plasmon lies under 5 eV.", "At 633 nm, by axis, ε is 0.66 + 21i across c and −5.6 + 22i along c. Depending on the polarisation, it reflects 54% across c and 61% along c, a contrast of 7 points.", "The absorption of a small sphere of it in water has no strong, clear peak between 0.5 and 5 eV, but rises to 72 μm² per μm³ by 5 eV. The sphere's plasmon needs ε₁ near −3.5 and a small ε₂.", "From 5.30 eV to 6.22 eV, ε₁ is negative for one polarisation and positive for another, and that is the widest of several such stretches. But to count as hyperbolic it has to be larger in size than ε₂ in both, and no such range is 0.05 eV wide. Within that stretch it comes nearest at 5.56 eV, where ε is 0.98 + 6.7i across c and −2.2 + 6.8i along c.", "These are the figures of the magnetic order that is given, and can change much with that order. The plasma energy and colour can be far off if the moments are false. Its free electrons move almost only along one direction. Such a metal often opens a gap by a Peierls distortion, which needs a larger cell or less symmetry than the relaxation allows.", "The remaining notes are on the crystal's structure and ground state.", "The magnetic order is undecided, since the lowest states are too close to rank with confidence. DFT often gives a metal weak moments that the real one lacks, so this one's may not be real."]}, "run_times": {"this_property": ["r²SCAN single point with independent-particle optics (9 atoms, 686 k-points, 152 bands, k·p interpolation between the k-points, spin-polarised): 1.9 min on 16 vCPUs (Intel Xeon)."]}}